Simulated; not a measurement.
{"fragment": "AlHBr", "formula": "AlHBr", "face": "Al₃Ti(110)", "about": "Part of a network of reactions for the thermal atomic layer deposition of Al3Ti on itself. The slab was cut from the crystal at rev-vdW-DF2's lattice (a = 3.833, c = 8.610 Å), and is 8.1 Å thick, with its lowest 57% of atoms held and Al outermost. In rev-vdW-DF2 it had the lowest surface energy of 23 endings of 9 low-index faces that aren't polar, each in its smallest cell, at chemical potentials midway between those of the film's equilibria with its two neighbouring solids. In rev-vdW-DF2's tests of this slab with Cl, CO and an adatom, a finer k-mesh than the energies' moved an energy of adsorption by up to 0.03 eV (1.9%), a wider cell (where the site was the same) by 0.007 eV (0.5%), and more held layers by 0.07 eV (4.5%), where the percentages are of those energies' mean size.", "method": "Plane-wave PAW DFT. rev-vdW-DF2 made the structures and vibrations, from starts that learned potentials proposed, and r²SCAN+rVV10, optB88-vdW and RPBE are single points on those structures. optB88-vdW is close kin to rev-vdW-DF2, so their agreement shows little, and RPBE has no dispersion, so it binds large fragments too weakly. A star marks what is adsorbed. Each fragment is alone in its cell on a clean face, where a film that grows is crowded and rough. Energies are electronic, with no zero-point energy unless they say so. The slab is Al66Ti18, with its lowest 48 atoms held, in a cell of 1.40 nm² by 25 Å, with a dipole correction. Its k-mesh is 2×2 shifted for structures and 3×3 shifted for energies, which are extrapolated from a Gaussian smearing of 0.2 eV. Each energy had a search for lower electronic states. rev-vdW-DF2's also tested for a magnet, and the other methods have spin only where it found one. Free molecules and solids were relaxed in rev-vdW-DF2 too, in cells and meshes of their own, and each method has one cutoff for them and the slab. Atoms count as bonded within 1.22 times the sum of their covalent radii plus 0.1 Å, and hollows of different stacking aren't told apart. Wavenumbers are with the slab held still, so by the reduced mass the stretch of a bond to one of its atoms is too low, by up to about half where that atom is much the lighter.", "search": "The learned potential PET-MAD relaxed 40 starts, which were made by docking it at random sites. It then tried 16 changes to the lowest. Another learned potential relaxed 96 more starts. DFT relaxed 5 of the proposed structures.", "known_errors": ["Against 9 binding energies of H, O and small molecules on Ru, Rh and Ir, derived from measurements, the mean absolute error was 0.33 eV (29% of the mean size) in rev-vdW-DF2, 0.49 (43%) in r²SCAN+rVV10, 0.33 (29%) in optB88-vdW and 0.29 (25%) in RPBE. In rev-vdW-DF2, all of them were too strong. RPBE's error is mostly that of NH₃ and two alkanes, which it binds too weakly or not at all. In rev-vdW-DF2, 7 differences between them of over 0.2 eV (0.61 on average) were 25% off, and 100% had the right sign. So rev-vdW-DF2 missed our pass mark (0.2 eV and 25%, with differences under 50% off and 85% right in sign). Trends between faces are barely tested. No measured case had a halogen, a precursor or a large ligand, or was on Mo or a compound.", "In all 26 whole reactions that were checked against tabulated enthalpies (of metal halides, carbonyls and RuO₄), all four methods put the way from the gaseous precursor to the film too far uphill, by a mean 1.6 to 1.9 eV a molecule (47% to 57% of the mean size). Their spread doesn't show this error, and how it's shared among the steps is unknown.", "A random 75 early fragments were searched again, about three times as hard and from another seed. In rev-vdW-DF2 that found a state over 0.1 eV lower (3% of a mean formation energy) in 6 of them, by at most 0.8 eV. The larger ones among them had had about 50 to 65 starts on PET-MAD, where later ones have 112."], "first_starts_that_became_something_else_on_PET-MAD": {"AlBr* + H*": 2, "Al* + Br* + H*": 1}, "formation_energy_eV": {"reaction": "Al(solid) + HBr(g) → AlHBr*", "rev-vdW-DF2": -1.93, "r²SCAN+rVV10": -2.06, "optB88-vdW": -2.06, "RPBE": -1.58, "range": "0.48 eV, 25% of their mean size (0.13 eV without RPBE)", "signs": "agree"}, "in_rev-vdW-DF2": {"bonded": "Al to 4 Al and 1 Ti; H to 1 Al", "bonds_to_the_slab_Å": {"Al1–Ti(s)": [2.61], "Al1–Al(s)": [2.64, 2.86, 2.92, 3.16], "H3–Al(s)": [1.76]}, "own_bonds_Å": {"Al1–Br2": 2.3, "Al1–H3": 1.8}, "bader_charge_e": -0.72, "bader_charges_e": {"Al1": 0.91, "Br2": -0.77, "H3": -0.85}, "work_function_eV": {"clean": 4.3, "with_it": 4.65}, "d_band_centre_of_the_bonded_atoms_when_clean_eV": 1.23, "largest_move_of_a_slab_atom_Å": 0.17, "wavenumbers_cm-1": "21 33 105 148 218 421 489 1062 1264", "poses_and_their_eV_above_it_on_the_structures_mesh": [["Al to 4 Al and 1 Ti; H to 1 Al", 0.0], ["Al to 4 Al and 1 Ti; Br to 1 Al", 0.04]], "structure_Å": "Al1 0.00 0.00 1.28; Br2 0.77 -0.65 3.35; H3 -1.12 1.34 1.74; Ti(s) 0.25 -0.21 -1.30; Al(s) -1.14 -2.36 -0.02; Al(s) 1.61 1.96 -0.04; Al(s) 1.63 -2.36 -0.04; Al(s) -1.21 2.04 0.13"}, "run_times": ["a search for a fragment's poses with the learned potential PET-MAD (87 atoms): 153 s on 16 vCPUs (AMD EPYC).", "relaxations with a learned potential, and not DFT (87 atoms): 14 s on one shared H100.", "rev-vdW-DF2 relaxation of a slab, 6 runs (84 to 87 atoms): 22 to 74 s each on 16 vCPUs (AMD EPYC, Intel Xeon).", "rev-vdW-DF2 single point on a slab, with a search for lower electronic states, 4 runs (84 to 87 atoms): 16 to 228 s each on 16 vCPUs (AMD EPYC).", "r²SCAN+rVV10 single point on a slab, with a search for lower electronic states, 2 runs (84 to 87 atoms): 87 to 162 s each on 16 vCPUs (AMD EPYC).", "optB88-vdW single point on a slab, with a search for lower electronic states, 2 runs (84 to 87 atoms): 23 to 64 s each on 16 vCPUs (AMD EPYC, Intel Xeon).", "RPBE single point on a slab, with a search for lower electronic states, 2 runs (84 to 87 atoms): 21 to 23 s each on 16 vCPUs (AMD EPYC).", "rev-vdW-DF2 force constants of an adsorbate by finite differences in the DFT code (87 atoms): 146 s on 16 vCPUs (AMD EPYC)."]}